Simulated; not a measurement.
{"material": "amorphous Ga₀.₇Y₀.₃O₁.₅ on 4H-SiC", "family": "amorphous insulators on GaN and silicon carbide", "design": {"channel": "4H-SiC", "host": "Ga", "guest": "Y", "share": 0.3, "nitrogen": 0}, "what": "one periodic stack of amorphous Ga₀.₇Y₀.₃O₁.₅ and 4H-SiC(0001), with two interfaces", "formula": "Ga31Y13C120H24O78Si120", "method": "Quenched from the melt with the learned potential PET-MAD, and partly relaxed in r²SCAN with the channel's inner planes held. The barriers use this stack's line-up, HSE06 edges for the channel, and dielectric-dependent PBE0 edges for the vibrating glass. The channel is two mirrored halves, whose backs are capped with hydrogen and face each other across a gap.", "check_against_measurements": {"summary": "Barriers for holes were compared with 18 photoemission values from three groups, mostly of simple oxides on GaN. A change of insulator within one group's values was 0.63 eV off, against 1.03 eV for predicting no change, but among the metal oxides alone it was hardly better than predicting no change. Barriers for electrons failed the same check (1.6 eV off, no better than no change), and oxynitrides, the interface's own dipole and the other properties are unchecked.", "properties": {"barrier for holes": {"bar": "missed, with an error in a change of 0.63 eV, where 0.5 was allowed and predicting no change gives 1.03", "least_change_taken_as_resolved": "0.65 eV"}}, "failed": {"barrier for electrons": "an error in a change of 1.63 eV, against a bar of 0.50 and 1.60 for predicting no change"}}, "known_limit": "Against 12 measured cases on GaN and SiC, ten of this method's conduction edges were within about 0.8 eV, as often high as low. MgO's was about 3 eV too low, and that of an oxide of Al and Ti 1.5 eV too high. So a change in the barrier for electrons between insulators was no better than predicting none.", "caveats": ["By our own rule, a cell is partly crystallised if its cations' strongest Bragg peak is over half a perfect crystal's. Glassy ones have 0.15 to 0.4 of it, and some lie between.", "The hybrid's gaps of these glasses can miss those of real films by about 2 eV either way. Silica's is 9.9 eV against a measured 8.9 (Afanas'ev and Stesmans, 2000), and MgO's barriers on GaN are 2.3 eV for holes and 0.1 for electrons, against a measured 1.2 and 2.8 (Supardan and colleagues, 2019)."], "quench_ps": 14.4, "partly_crystallised": false, "strongest_bragg_peak_of_the_cations": 0.234, "barriers_ev": {"electrons": -0.441, "holes": 2.515}, "r2scan_gap_at_one_k_point_ev": 1.492, "largest_force_left_ev_angstrom": 0.143, "structure_from_learned_potential": {"lattice_angstrom": [[9.228, 5.328, 0.0], [-9.228, 5.328, 0.0], [0.0, 0.0, 45.992]], "sites_fractional": [["Si", 0.9999, 0.501, 0.5974], ["Si", 0.1672, 0.837, 0.5961], ["Si", 0.9997, 0.0009, 0.5957], ["Si", 0.1627, 0.3312, 0.596], ["Si", 0.33, 0.6683, 0.5955], ["Si", 0.329, 0.1667, 0.5945], ["Si", 0.4963, 0.5022, 0.5941], ["Si", 0.6627, 0.8312, 0.5949], ["Si", 0.5001, 0.0012, 0.5959], ["Si", 0.6618, 0.3353, 0.5974], ["Si", 0.8327, 0.6679, 0.5965], ["Si", 0.8299, 0.1656, 0.5958], ["C", 0.1648, 0.669, 0.5826], ["C", 0.3339, 0.0017, 0.5821], ["C", 0.164, 0.1666, 0.5813], ["C", 0.3288, 0.5008, 0.5822], ["C", 0.4976, 0.8336, 0.5817], ["C", 0.4967, 0.3345, 0.5819], ["C", 0.6654, 0.6669, 0.5819], ["C", 0.831, 0.9988, 0.5825], ["C", 0.6651, 0.169, 0.583], ["C", 0.8317, 0.4996, 0.5835], ["C", 0.0, 0.8345, 0.5825], ["C", 0.9968, 0.3325, 0.5826], ["Si", 0.1661, 0.6671, 0.5414], ["Si", 0.3335, 0.0001, 0.5411], ["Si", 0.1661, 0.1667, 0.5408], ["Si", 0.3321, 0.5, 0.5411], ["Si", 0.4994, 0.8333, 0.5409], ["Si", 0.4996, 0.3335, 0.541], ["Si", 0.6667, 0.6668, 0.5409], ["Si", 0.8331, 0.9998, 0.5412], ["Si", 0.6665, 0.1674, 0.5415], ["Si", 0.8331, 0.4996, 0.5419], ["Si", 0.0002, 0.8334, 0.5414], ["Si", 0.9992, 0.3332, 0.5415], ["C", 0.1667, 0.5, 0.5275], ["C", 0.3333, 0.8333, 0.5275], ["C", 0.1667, 1.0, 0.5275], ["C", 0.3333, 0.3333, 0.5275], ["C", 0.5, 0.6667, 0.5275], ["C", 0.5, 0.1667, 0.5275], ["C", 0.6667, 0.5, 0.5275], ["C", 0.8333, 0.8333, 0.5275], ["C", 0.6667, 1.0, 0.5275], ["C", 0.8333, 0.3333, 0.5275], ["C", 0.0, 0.6667, 0.5275], ["C", 0.0, 0.1667, 0.5275], ["Si", 0.1667, 0.5, 0.4864], ["Si", 0.3333, 0.8333, 0.4864], ["Si", 0.1667, 1.0, 0.4864], ["Si", 0.3333, 0.3333, 0.4864], ["Si", 0.5, 0.6667, 0.4864], ["Si", 0.5, 0.1667, 0.4864], ["Si", 0.6667, 0.5, 0.4864], ["Si", 0.8333, 0.8333, 0.4864], ["Si", 0.6667, 1.0, 0.4864], ["Si", 0.8333, 0.3333, 0.4864], ["Si", 0.0, 0.6667, 0.4864], ["Si", 0.0, 0.1667, 0.4864], ["C", 0.1667, 0.6667, 0.4726], ["C", 0.3333, 0.0, 0.4726], ["C", 0.1667, 0.1667, 0.4726], ["C", 0.3333, 0.5, 0.4726], ["C", 0.5, 0.8333, 0.4726], ["C", 0.5, 0.3333, 0.4726], ["C", 0.6667, 0.6667, 0.4726], ["C", 0.8333, 0.0, 0.4726], ["C", 0.6667, 0.1667, 0.4726], ["C", 0.8333, 0.5, 0.4726], ["C", 0.0, 0.8333, 0.4726], ["C", 0.0, 0.3333, 0.4726], ["Si", 0.1667, 0.6667, 0.4316], ["Si", 0.3333, 0.0, 0.4316], ["Si", 0.1667, 0.1667, 0.4316], ["Si", 0.3333, 0.5, 0.4316], ["Si", 0.5, 0.8333, 0.4316], ["Si", 0.5, 0.3333, 0.4316], ["Si", 0.6667, 0.6667, 0.4316], ["Si", 0.8333, 0.0, 0.4316], ["Si", 0.6667, 0.1667, 0.4316], ["Si", 0.8333, 0.5, 0.4316], ["Si", 0.0, 0.8333, 0.4316], ["Si", 0.0, 0.3333, 0.4316], ["C", 1.0, 0.5, 0.418], ["C", 0.1667, 0.8333, 0.418], ["C", 0.0, 0.0, 0.418], ["C", 0.1667, 0.3333, 0.418], ["C", 0.3333, 0.6667, 0.418], ["C", 0.3333, 0.1667, 0.418], ["C", 0.5, 0.5, 0.418], ["C", 0.6667, 0.8333, 0.418], ["C", 0.5, 1.0, 0.418], ["C", 0.6667, 0.3333, 0.418], ["C", 0.8333, 0.6667, 0.418], ["C", 0.8333, 0.1667, 0.418], ["Si", 1.0, 0.5, 0.3769], ["Si", 0.1667, 0.8333, 0.3769], ["Si", 0.0, 0.0, 0.3769], ["Si", 0.1667, 0.3333, 0.3769], ["Si", 0.3333, 0.6667, 0.3769], ["Si", 0.3333, 0.1667, 0.3769], ["Si", 0.5, 0.5, 0.3769], ["Si", 0.6667, 0.8333, 0.3769], ["Si", 0.5, 1.0, 0.3769], ["Si", 0.6667, 0.3333, 0.3769], ["Si", 0.8333, 0.6667, 0.3769], ["Si", 0.8333, 0.1667, 0.3769], ["C", 0.1667, 0.6667, 0.3631], ["C", 0.3333, 0.0, 0.3631], ["C", 0.1667, 0.1667, 0.3631], ["C", 0.3333, 0.5, 0.3631], ["C", 0.5, 0.8333, 0.3631], ["C", 0.5, 0.3333, 0.3631], ["C", 0.6667, 0.6667, 0.3631], ["C", 0.8333, 0.0, 0.3631], ["C", 0.6667, 0.1667, 0.3631], ["C", 0.8333, 0.5, 0.3631], ["C", 0.0, 0.8333, 0.3631], ["C", 0.0, 0.3333, 0.3631], ["H", 0.1667, 0.6667, 0.3399], ["H", 0.3333, 0.0, 0.3399], ["H", 0.1667, 0.1667, 0.3399], ["H", 0.3333, 0.5, 0.3399], ["H", 0.5, 0.8333, 0.3399], ["H", 0.5, 0.3333, 0.3399], ["H", 0.6667, 0.6667, 0.3399], ["H", 0.8333, 0.0, 0.3399], ["H", 0.6667, 0.1667, 0.3399], ["H", 0.8333, 0.5, 0.3399], ["H", 0.0, 0.8333, 0.3399], ["H", 0.0, 0.3333, 0.3399], ["Si", 0.0065, 0.5088, 0.0002], ["Si", 0.1685, 0.837, 0.9992], ["Si", 0.0005, 0.0027, 0.9978], ["Si", 0.1642, 0.3325, 0.9974], ["Si", 0.3364, 0.6696, 0.9993], ["Si", 0.3334, 0.1738, 0.9997], ["Si", 0.5025, 0.5056, 0.9997], ["Si", 0.6676, 0.8383, 0.9998], ["Si", 0.5001, 0.0064, 0.9991], ["Si", 0.6703, 0.3395, 0.0012], ["Si", 0.8318, 0.6707, 0.9996], ["Si", 0.8301, 0.1655, 0.0007], ["C", 0.1715, 0.6723, 0.0137], ["C", 0.3331, 0.0039, 0.013], ["C", 0.1646, 0.1686, 0.0132], ["C", 0.3325, 0.5006, 0.0127], ["C", 0.5005, 0.8386, 0.0129], ["C", 0.503, 0.3389, 0.0135], ["C", 0.6677, 0.6711, 0.0139], ["C", 0.8352, 0.0023, 0.0138], ["C", 0.666, 0.1702, 0.014], ["C", 0.837, 0.5062, 0.0134], ["C", 0.0007, 0.8356, 0.0124], ["C", 0.9993, 0.3363, 0.0124], ["Si", 0.1678, 0.6678, 0.0547], ["Si", 0.3331, 0.0004, 0.0543], ["Si", 0.1658, 0.1669, 0.0541], ["Si", 0.3329, 0.4996, 0.0541], ["Si", 0.5, 0.8343, 0.0543], ["Si", 0.5003, 0.3343, 0.0546], ["Si", 0.6669, 0.6675, 0.0547], ["Si", 0.8341, 0.0003, 0.0546], ["Si", 0.6662, 0.1669, 0.0549], ["Si", 0.8341, 0.5013, 0.0548], ["Si", 0.0002, 0.8341, 0.0541], ["Si", 0.0003, 0.3338, 0.0541], ["C", 0.1667, 0.5, 0.0683], ["C", 0.3333, 0.8333, 0.0683], ["C", 0.1667, 1.0, 0.0683], ["C", 0.3333, 0.3333, 0.0683], ["C", 0.5, 0.6667, 0.0683], ["C", 0.5, 0.1667, 0.0683], ["C", 0.6667, 0.5, 0.0683], ["C", 0.8333, 0.8333, 0.0683], ["C", 0.6667, 1.0, 0.0683], ["C", 0.8333, 0.3333, 0.0683], ["C", 0.0, 0.6667, 0.0683], ["C", 0.0, 0.1667, 0.0683], ["Si", 0.1667, 0.5, 0.1095], ["Si", 0.3333, 0.8333, 0.1095], ["Si", 0.1667, 1.0, 0.1095], ["Si", 0.3333, 0.3333, 0.1095], ["Si", 0.5, 0.6667, 0.1095], ["Si", 0.5, 0.1667, 0.1095], ["Si", 0.6667, 0.5, 0.1095], ["Si", 0.8333, 0.8333, 0.1095], ["Si", 0.6667, 1.0, 0.1095], ["Si", 0.8333, 0.3333, 0.1095], ["Si", 0.0, 0.6667, 0.1095], ["Si", 0.0, 0.1667, 0.1095], ["C", 0.1667, 0.6667, 0.1232], ["C", 0.3333, 0.0, 0.1232], ["C", 0.1667, 0.1667, 0.1232], ["C", 0.3333, 0.5, 0.1232], ["C", 0.5, 0.8333, 0.1232], ["C", 0.5, 0.3333, 0.1232], ["C", 0.6667, 0.6667, 0.1232], ["C", 0.8333, 0.0, 0.1232], ["C", 0.6667, 0.1667, 0.1232], ["C", 0.8333, 0.5, 0.1232], ["C", 0.0, 0.8333, 0.1232], ["C", 0.0, 0.3333, 0.1232], ["Si", 0.1667, 0.6667, 0.1642], ["Si", 0.3333, 0.0, 0.1642], ["Si", 0.1667, 0.1667, 0.1642], ["Si", 0.3333, 0.5, 0.1642], ["Si", 0.5, 0.8333, 0.1642], ["Si", 0.5, 0.3333, 0.1642], ["Si", 0.6667, 0.6667, 0.1642], ["Si", 0.8333, 0.0, 0.1642], ["Si", 0.6667, 0.1667, 0.1642], ["Si", 0.8333, 0.5, 0.1642], ["Si", 0.0, 0.8333, 0.1642], ["Si", 0.0, 0.3333, 0.1642], ["C", 1.0, 0.5, 0.1778], ["C", 0.1667, 0.8333, 0.1778], ["C", 0.0, 0.0, 0.1778], ["C", 0.1667, 0.3333, 0.1778], ["C", 0.3333, 0.6667, 0.1778], ["C", 0.3333, 0.1667, 0.1778], ["C", 0.5, 0.5, 0.1778], ["C", 0.6667, 0.8333, 0.1778], ["C", 0.5, 1.0, 0.1778], ["C", 0.6667, 0.3333, 0.1778], ["C", 0.8333, 0.6667, 0.1778], ["C", 0.8333, 0.1667, 0.1778], ["Si", 1.0, 0.5, 0.219], ["Si", 0.1667, 0.8333, 0.219], ["Si", 0.0, 0.0, 0.219], ["Si", 0.1667, 0.3333, 0.219], ["Si", 0.3333, 0.6667, 0.219], ["Si", 0.3333, 0.1667, 0.219], ["Si", 0.5, 0.5, 0.219], ["Si", 0.6667, 0.8333, 0.219], ["Si", 0.5, 1.0, 0.219], ["Si", 0.6667, 0.3333, 0.219], ["Si", 0.8333, 0.6667, 0.219], ["Si", 0.8333, 0.1667, 0.219], ["C", 0.1667, 0.6667, 0.2327], ["C", 0.3333, 0.0, 0.2327], ["C", 0.1667, 0.1667, 0.2327], ["C", 0.3333, 0.5, 0.2327], ["C", 0.5, 0.8333, 0.2327], ["C", 0.5, 0.3333, 0.2327], ["C", 0.6667, 0.6667, 0.2327], ["C", 0.8333, 0.0, 0.2327], ["C", 0.6667, 0.1667, 0.2327], ["C", 0.8333, 0.5, 0.2327], ["C", 0.0, 0.8333, 0.2327], ["C", 0.0, 0.3333, 0.2327], ["H", 0.1667, 0.6667, 0.256], ["H", 0.3333, 0.0, 0.256], ["H", 0.1667, 0.1667, 0.256], ["H", 0.3333, 0.5, 0.256], ["H", 0.5, 0.8333, 0.256], ["H", 0.5, 0.3333, 0.256], ["H", 0.6667, 0.6667, 0.256], ["H", 0.8333, 0.0, 0.256], ["H", 0.6667, 0.1667, 0.256], ["H", 0.8333, 0.5, 0.256], ["H", 0.0, 0.8333, 0.256], ["H", 0.0, 0.3333, 0.256], ["O", 0.6709, 0.784, 0.7964], ["O", 0.9947, 0.9952, 0.9623], ["O", 0.181, 0.6959, 0.6823], ["O", 0.4241, 0.3562, 0.6837], ["Y", 0.2981, 0.8241, 0.8643], ["O", 0.9005, 0.9428, 0.8501], ["Ga", 0.3403, 0.8671, 0.6567], ["Ga", 0.148, 0.5266, 0.6595], ["O", 0.4469, 0.8743, 0.7935], ["O", 0.9225, 0.727, 0.811], ["O", 0.5557, 0.1903, 0.9138], ["O", 0.822, 0.1477, 0.632], ["O", 0.8198, 0.6644, 0.963], ["O", 0.8979, 0.5879, 0.9109], ["Ga", 0.6141, 0.1289, 0.8813], ["O", 0.0744, 0.6482, 0.8579], ["Ga", 0.9894, 0.1777, 0.6553], ["Y", 0.603, 0.5001, 0.7156], ["O", 0.6383, 0.334, 0.6327], ["O", 0.7316, 0.0232, 0.7589], ["O", 0.1413, 0.0199, 0.906], ["O", 0.6357, 0.663, 0.6798], ["O", 0.2015, 0.922, 0.8287], ["Ga", 0.3624, 0.1542, 0.8323], ["Y", 0.3316, 0.4684, 0.9318], ["O", 0.8459, 0.3083, 0.9231], ["O", 0.8189, 0.8541, 0.916], ["Ga", 0.0149, 0.8811, 0.8356], ["Ga", 0.1738, 0.1639, 0.7598], ["Y", 0.9981, 0.1732, 0.8363], ["O", 0.2357, 0.5367, 0.7444], ["O", 0.3311, 0.5504, 0.6801], ["O", 0.8364, 0.0285, 0.6786], ["Ga", 0.9202, 0.1797, 0.7597], ["O", 0.8358, 0.8408, 0.7316], ["O", 0.6892, 0.3465, 0.9648], ["Ga", 0.1593, 0.0076, 0.6562], ["O", 0.3632, 0.3217, 0.9006], ["O", 0.6478, 0.8217, 0.631], ["Ga", 0.7641, 0.3763, 0.7717], ["Y", 0.6796, 0.8098, 0.877], ["O", 0.505, 0.0276, 0.9632], ["O", 0.684, 0.6252, 0.8564], ["O", 0.0512, 0.1811, 0.7874], ["O", 0.2593, 0.8359, 0.9109], ["O", 0.8183, 0.452, 0.809], ["O", 0.6504, 0.4596, 0.7636], ["Ga", 0.6723, 0.9799, 0.655], ["O", 0.9166, 0.3592, 0.7574], ["O", 0.3339, 0.6648, 0.9634], ["O", 0.6667, 0.8377, 0.9646], ["O", 0.3265, 0.1334, 0.7898], ["Y", 0.3394, 0.0574, 0.9317], ["O", 0.4993, 0.8511, 0.676], ["Ga", 0.2109, 0.6909, 0.9392], ["O", 0.1394, 0.6456, 0.7935], ["Y", 0.5868, 0.429, 0.8816], ["Y", 0.9936, 0.4433, 0.8868], ["O", 0.1961, 0.5535, 0.9116], ["O", 0.475, 0.7765, 0.8514], ["O", 0.489, 0.5019, 0.6302], ["Ga", 0.4881, 0.7434, 0.8131], ["O", 0.7329, 0.3205, 0.8677], ["O", 0.3242, 0.1694, 0.6306], ["O", 0.1718, 0.8351, 0.9628], ["Ga", 0.494, 0.6585, 0.655], ["O", 0.0405, 0.2283, 0.8887], ["Y", 0.9943, 0.819, 0.9286], ["O", 0.0135, 0.5064, 0.6323], ["O", 0.0653, 0.3496, 0.6803], ["O", 0.5606, 0.6138, 0.9098], ["O", 0.513, 0.5229, 0.9643], ["O", 0.1276, 0.1395, 0.6797], ["O", 0.5288, 0.6632, 0.7407], ["O", 0.3746, 0.9128, 0.7359], ["O", 0.3373, 0.1871, 0.9652], ["O", 0.7597, 0.1231, 0.8183], ["Ga", 0.4746, 0.2606, 0.7651], ["O", 0.1574, 0.3278, 0.9622], ["Ga", 0.7047, 0.8284, 0.7576], ["Y", 0.6596, 0.5667, 0.8128], ["O", 0.1849, 0.8594, 0.632], ["Ga", 0.1896, 0.1853, 0.8859], ["Ga", 0.0258, 0.7053, 0.703], ["O", 0.4483, 0.0644, 0.8575], ["Ga", 0.9501, 0.9936, 0.707], ["O", 0.3315, 0.6726, 0.632], ["Ga", 0.8542, 0.4722, 0.9424], ["Ga", 0.3749, 0.5191, 0.7649], ["Ga", 0.4802, 0.333, 0.6478], ["Ga", 0.7936, 0.2984, 0.8324], ["O", 0.5063, 0.9942, 0.6318], ["O", 0.0108, 0.0119, 0.6313], ["O", 0.4149, 0.5505, 0.8028], ["Ga", 0.003, 0.6101, 0.8216], ["O", 0.1914, 0.0199, 0.7405], ["O", 0.0724, 0.6926, 0.7405], ["Y", 0.3767, 0.7306, 0.716], ["O", 0.9999, 0.8558, 0.6833], ["O", 0.7007, 0.0273, 0.8936], ["O", 0.6072, 0.1996, 0.78], ["Y", 0.9046, 0.0928, 0.9277], ["Ga", 0.816, 0.7043, 0.6683], ["Ga", 0.6219, 0.0394, 0.7895], ["O", 0.8353, 0.6743, 0.6311], ["O", 0.8285, 0.5777, 0.6959], ["Ga", 0.6715, 0.1795, 0.9444], ["O", 0.201, 0.1665, 0.8458], ["O", 0.8066, 0.1444, 0.9655], ["Ga", 0.6686, 0.6952, 0.9433], ["O", 0.0318, 0.1598, 0.7315], ["O", 0.5147, 0.3472, 0.8351], ["O", 0.3123, 0.0045, 0.6785], ["O", 0.5059, 0.2377, 0.7261], ["O", 0.3487, 0.343, 0.752], ["Ga", 0.0827, 0.545, 0.7593], ["Y", 0.2372, 0.8819, 0.7762], ["Ga", 0.3546, 0.057, 0.7172], ["O", 0.0208, 0.5377, 0.9643], ["O", 0.9888, 0.3723, 0.8401], ["O", 0.154, 0.3236, 0.6313], ["Ga", 0.2409, 0.3441, 0.6846]]}, "structure_after_r2scan": {"lattice_angstrom": [[9.228, 5.328, 0.0], [-9.228, 5.328, 0.0], [0.0, 0.0, 45.992]], "sites_fractional": [["Si", 0.0002, 0.498, 0.5976], ["Si", 0.1671, 0.8337, 0.596], ["Si", 0.0001, 0.9983, 0.5957], ["Si", 0.1641, 0.3292, 0.5961], ["Si", 0.3306, 0.6662, 0.5955], ["Si", 0.3294, 0.1634, 0.5947], ["Si", 0.497, 0.4993, 0.5943], ["Si", 0.6632, 0.8278, 0.5949], ["Si", 0.5008, 0.9984, 0.5962], ["Si", 0.6635, 0.333, 0.5974], ["Si", 0.8334, 0.6652, 0.5965], ["Si", 0.8304, 0.1628, 0.5961], ["C", 0.1649, 0.6662, 0.5827], ["C", 0.3344, 0.999, 0.5823], ["C", 0.1649, 0.1646, 0.5815], ["C", 0.3299, 0.4989, 0.5824], ["C", 0.4984, 0.8315, 0.5819], ["C", 0.4973, 0.3318, 0.5822], ["C", 0.6659, 0.6641, 0.5819], ["C", 0.8313, 0.9965, 0.5827], ["C", 0.6658, 0.1666, 0.5833], ["C", 0.8326, 0.4975, 0.5835], ["C", 0.0001, 0.8322, 0.5826], ["C", 0.9975, 0.3301, 0.5829], ["Si", 0.1661, 0.6666, 0.5414], ["Si", 0.3337, 0.9997, 0.5411], ["Si", 0.1662, 0.1664, 0.5409], ["Si", 0.3323, 0.4997, 0.5411], ["Si", 0.4994, 0.8329, 0.541], ["Si", 0.4996, 0.333, 0.541], ["Si", 0.6667, 0.6662, 0.541], ["Si", 0.8331, 0.9993, 0.5412], ["Si", 0.6667, 0.167, 0.5416], ["Si", 0.8333, 0.4992, 0.5419], ["Si", 0.0002, 0.8331, 0.5413], ["Si", 0.9992, 0.3326, 0.5416], ["C", 0.1667, 0.5, 0.5275], ["C", 0.3333, 0.8333, 0.5275], ["C", 0.1667, 1.0, 0.5275], ["C", 0.3333, 0.3333, 0.5275], ["C", 0.5, 0.6667, 0.5275], ["C", 0.5, 0.1667, 0.5275], ["C", 0.6667, 0.5, 0.5275], ["C", 0.8333, 0.8333, 0.5275], ["C", 0.6667, 1.0, 0.5275], ["C", 0.8333, 0.3333, 0.5275], ["C", 0.0, 0.6667, 0.5275], ["C", 0.0, 0.1667, 0.5275], ["Si", 0.1667, 0.5, 0.4864], ["Si", 0.3333, 0.8333, 0.4864], ["Si", 0.1667, 1.0, 0.4864], ["Si", 0.3333, 0.3333, 0.4864], ["Si", 0.5, 0.6667, 0.4864], ["Si", 0.5, 0.1667, 0.4864], ["Si", 0.6667, 0.5, 0.4864], ["Si", 0.8333, 0.8333, 0.4864], ["Si", 0.6667, 1.0, 0.4864], ["Si", 0.8333, 0.3333, 0.4864], ["Si", 0.0, 0.6667, 0.4864], ["Si", 0.0, 0.1667, 0.4864], ["C", 0.1667, 0.6667, 0.4726], ["C", 0.3333, 0.0, 0.4726], ["C", 0.1667, 0.1667, 0.4726], ["C", 0.3333, 0.5, 0.4726], ["C", 0.5, 0.8333, 0.4726], ["C", 0.5, 0.3333, 0.4726], ["C", 0.6667, 0.6667, 0.4726], ["C", 0.8333, 0.0, 0.4726], ["C", 0.6667, 0.1667, 0.4726], ["C", 0.8333, 0.5, 0.4726], ["C", 0.0, 0.8333, 0.4726], ["C", 0.0, 0.3333, 0.4726], ["Si", 0.1667, 0.6667, 0.4316], ["Si", 0.3333, 0.0, 0.4316], ["Si", 0.1667, 0.1667, 0.4316], ["Si", 0.3333, 0.5, 0.4316], ["Si", 0.5, 0.8333, 0.4316], ["Si", 0.5, 0.3333, 0.4316], ["Si", 0.6667, 0.6667, 0.4316], ["Si", 0.8333, 0.0, 0.4316], ["Si", 0.6667, 0.1667, 0.4316], ["Si", 0.8333, 0.5, 0.4316], ["Si", 0.0, 0.8333, 0.4316], ["Si", 0.0, 0.3333, 0.4316], ["C", 1.0, 0.5, 0.418], ["C", 0.1667, 0.8333, 0.418], ["C", 0.0, 0.0, 0.418], ["C", 0.1667, 0.3333, 0.418], ["C", 0.3333, 0.6667, 0.418], ["C", 0.3333, 0.1667, 0.418], ["C", 0.5, 0.5, 0.418], ["C", 0.6667, 0.8333, 0.418], ["C", 0.5, 1.0, 0.418], ["C", 0.6667, 0.3333, 0.418], ["C", 0.8333, 0.6667, 0.418], ["C", 0.8333, 0.1667, 0.418], ["Si", 1.0, 0.5, 0.3769], ["Si", 0.1667, 0.8333, 0.3769], ["Si", 0.0, 0.0, 0.3769], ["Si", 0.1667, 0.3333, 0.3769], ["Si", 0.3333, 0.6667, 0.3769], ["Si", 0.3333, 0.1667, 0.3769], ["Si", 0.5, 0.5, 0.3769], ["Si", 0.6667, 0.8333, 0.3769], ["Si", 0.5, 1.0, 0.3769], ["Si", 0.6667, 0.3333, 0.3769], ["Si", 0.8333, 0.6667, 0.3769], ["Si", 0.8333, 0.1667, 0.3769], ["C", 0.1667, 0.6667, 0.3631], ["C", 0.3333, 0.0, 0.3631], ["C", 0.1667, 0.1667, 0.3631], ["C", 0.3333, 0.5, 0.3631], ["C", 0.5, 0.8333, 0.3631], ["C", 0.5, 0.3333, 0.3631], ["C", 0.6667, 0.6667, 0.3631], ["C", 0.8333, 0.0, 0.3631], ["C", 0.6667, 0.1667, 0.3631], ["C", 0.8333, 0.5, 0.3631], ["C", 0.0, 0.8333, 0.3631], ["C", 0.0, 0.3333, 0.3631], ["H", 0.1667, 0.6667, 0.3399], ["H", 0.3333, 0.0, 0.3399], ["H", 0.1667, 0.1667, 0.3399], ["H", 0.3333, 0.5, 0.3399], ["H", 0.5, 0.8333, 0.3399], ["H", 0.5, 0.3333, 0.3399], ["H", 0.6667, 0.6667, 0.3399], ["H", 0.8333, 0.0, 0.3399], ["H", 0.6667, 0.1667, 0.3399], ["H", 0.8333, 0.5, 0.3399], ["H", 0.0, 0.8333, 0.3399], ["H", 0.0, 0.3333, 0.3399], ["Si", 0.0052, 0.507, 0.9998], ["Si", 0.1688, 0.8354, 0.9999], ["Si", 0.0008, 0.9992, 0.9989], ["Si", 0.1646, 0.3302, 0.9977], ["Si", 0.3361, 0.6669, 0.9996], ["Si", 0.3341, 0.1714, 0.9999], ["Si", 0.503, 0.5034, 0.0003], ["Si", 0.6676, 0.8358, 0.0], ["Si", 0.5001, 0.0028, 0.9998], ["Si", 0.67, 0.3356, 0.0012], ["Si", 0.8317, 0.6687, 0.0004], ["Si", 0.8308, 0.1623, 0.0008], ["C", 0.1707, 0.6695, 0.0135], ["C", 0.3338, 0.0023, 0.0133], ["C", 0.1656, 0.1668, 0.0133], ["C", 0.3326, 0.4985, 0.0128], ["C", 0.5003, 0.8356, 0.0131], ["C", 0.5034, 0.3365, 0.0135], ["C", 0.6676, 0.6692, 0.0143], ["C", 0.8354, 0.0, 0.014], ["C", 0.6668, 0.1674, 0.0141], ["C", 0.8363, 0.5034, 0.0133], ["C", 0.001, 0.833, 0.0131], ["C", 0.9993, 0.335, 0.0119], ["Si", 0.1675, 0.6672, 0.0546], ["Si", 0.3332, 0.0001, 0.0545], ["Si", 0.1661, 0.1667, 0.0542], ["Si", 0.3328, 0.4992, 0.0542], ["Si", 0.4998, 0.8337, 0.0544], ["Si", 0.5005, 0.3339, 0.0546], ["Si", 0.6669, 0.6672, 0.0549], ["Si", 0.834, 0.9998, 0.0547], ["Si", 0.6663, 0.1664, 0.0549], ["Si", 0.8339, 0.5007, 0.0547], ["Si", 0.0002, 0.8335, 0.0544], ["Si", 0.0001, 0.3336, 0.054], ["C", 0.1667, 0.5, 0.0683], ["C", 0.3333, 0.8333, 0.0683], ["C", 0.1667, 1.0, 0.0683], ["C", 0.3333, 0.3333, 0.0683], ["C", 0.5, 0.6667, 0.0683], ["C", 0.5, 0.1667, 0.0683], ["C", 0.6667, 0.5, 0.0683], ["C", 0.8333, 0.8333, 0.0683], ["C", 0.6667, 1.0, 0.0683], ["C", 0.8333, 0.3333, 0.0683], ["C", 0.0, 0.6667, 0.0683], ["C", 0.0, 0.1667, 0.0683], ["Si", 0.1667, 0.5, 0.1095], ["Si", 0.3333, 0.8333, 0.1095], ["Si", 0.1667, 1.0, 0.1095], ["Si", 0.3333, 0.3333, 0.1095], ["Si", 0.5, 0.6667, 0.1095], ["Si", 0.5, 0.1667, 0.1095], ["Si", 0.6667, 0.5, 0.1095], ["Si", 0.8333, 0.8333, 0.1095], ["Si", 0.6667, 1.0, 0.1095], ["Si", 0.8333, 0.3333, 0.1095], ["Si", 0.0, 0.6667, 0.1095], ["Si", 0.0, 0.1667, 0.1095], ["C", 0.1667, 0.6667, 0.1232], ["C", 0.3333, 0.0, 0.1232], ["C", 0.1667, 0.1667, 0.1232], ["C", 0.3333, 0.5, 0.1232], ["C", 0.5, 0.8333, 0.1232], ["C", 0.5, 0.3333, 0.1232], ["C", 0.6667, 0.6667, 0.1232], ["C", 0.8333, 0.0, 0.1232], ["C", 0.6667, 0.1667, 0.1232], ["C", 0.8333, 0.5, 0.1232], ["C", 0.0, 0.8333, 0.1232], ["C", 0.0, 0.3333, 0.1232], ["Si", 0.1667, 0.6667, 0.1642], ["Si", 0.3333, 0.0, 0.1642], ["Si", 0.1667, 0.1667, 0.1642], ["Si", 0.3333, 0.5, 0.1642], ["Si", 0.5, 0.8333, 0.1642], ["Si", 0.5, 0.3333, 0.1642], ["Si", 0.6667, 0.6667, 0.1642], ["Si", 0.8333, 0.0, 0.1642], ["Si", 0.6667, 0.1667, 0.1642], ["Si", 0.8333, 0.5, 0.1642], ["Si", 0.0, 0.8333, 0.1642], ["Si", 0.0, 0.3333, 0.1642], ["C", 1.0, 0.5, 0.1778], ["C", 0.1667, 0.8333, 0.1778], ["C", 0.0, 0.0, 0.1778], ["C", 0.1667, 0.3333, 0.1778], ["C", 0.3333, 0.6667, 0.1778], ["C", 0.3333, 0.1667, 0.1778], ["C", 0.5, 0.5, 0.1778], ["C", 0.6667, 0.8333, 0.1778], ["C", 0.5, 1.0, 0.1778], ["C", 0.6667, 0.3333, 0.1778], ["C", 0.8333, 0.6667, 0.1778], ["C", 0.8333, 0.1667, 0.1778], ["Si", 1.0, 0.5, 0.219], ["Si", 0.1667, 0.8333, 0.219], ["Si", 0.0, 0.0, 0.219], ["Si", 0.1667, 0.3333, 0.219], ["Si", 0.3333, 0.6667, 0.219], ["Si", 0.3333, 0.1667, 0.219], ["Si", 0.5, 0.5, 0.219], ["Si", 0.6667, 0.8333, 0.219], ["Si", 0.5, 1.0, 0.219], ["Si", 0.6667, 0.3333, 0.219], ["Si", 0.8333, 0.6667, 0.219], ["Si", 0.8333, 0.1667, 0.219], ["C", 0.1667, 0.6667, 0.2327], ["C", 0.3333, 0.0, 0.2327], ["C", 0.1667, 0.1667, 0.2327], ["C", 0.3333, 0.5, 0.2327], ["C", 0.5, 0.8333, 0.2327], ["C", 0.5, 0.3333, 0.2327], ["C", 0.6667, 0.6667, 0.2327], ["C", 0.8333, 0.0, 0.2327], ["C", 0.6667, 0.1667, 0.2327], ["C", 0.8333, 0.5, 0.2327], ["C", 0.0, 0.8333, 0.2327], ["C", 0.0, 0.3333, 0.2327], ["H", 0.1667, 0.6667, 0.256], ["H", 0.3333, 0.0, 0.256], ["H", 0.1667, 0.1667, 0.256], ["H", 0.3333, 0.5, 0.256], ["H", 0.5, 0.8333, 0.256], ["H", 0.5, 0.3333, 0.256], ["H", 0.6667, 0.6667, 0.256], ["H", 0.8333, 0.0, 0.256], ["H", 0.6667, 0.1667, 0.256], ["H", 0.8333, 0.5, 0.256], ["H", 0.0, 0.8333, 0.256], ["H", 0.0, 0.3333, 0.256], ["O", 0.6714, 0.7648, 0.7968], ["O", 0.9949, 0.9876, 0.9635], ["O", 0.1822, 0.6804, 0.6821], ["O", 0.4264, 0.3441, 0.6836], ["Y", 0.2892, 0.7992, 0.8651], ["O", 0.9064, 0.9253, 0.8509], ["Ga", 0.3387, 0.8505, 0.6559], ["Ga", 0.1473, 0.5114, 0.6586], ["O", 0.4494, 0.8548, 0.794], ["O", 0.9118, 0.6969, 0.8118], ["O", 0.5557, 0.1731, 0.914], ["O", 0.8227, 0.1425, 0.6324], ["O", 0.8209, 0.6639, 0.964], ["O", 0.8502, 0.567, 0.9108], ["Ga", 0.6136, 0.1136, 0.8813], ["O", 0.0672, 0.6154, 0.8584], ["Ga", 0.9891, 0.1646, 0.655], ["Y", 0.6052, 0.4802, 0.7158], ["O", 0.6427, 0.3308, 0.6328], ["O", 0.7331, 0.0009, 0.7588], ["O", 0.1391, 0.0185, 0.9097], ["O", 0.6365, 0.6493, 0.6805], ["O", 0.1884, 0.8793, 0.829], ["Ga", 0.3802, 0.1488, 0.8342], ["Y", 0.3358, 0.4596, 0.9322], ["O", 0.8505, 0.3018, 0.923], ["O", 0.822, 0.8471, 0.9167], ["Ga", 0.0079, 0.8509, 0.8359], ["Ga", 0.171, 0.1466, 0.7576], ["Y", 0.0089, 0.1507, 0.8352], ["O", 0.2415, 0.5201, 0.7447], ["O", 0.3328, 0.5379, 0.6791], ["O", 0.8344, 0.0162, 0.6786], ["Ga", 0.9195, 0.1587, 0.7592], ["O", 0.8398, 0.8257, 0.7318], ["O", 0.6896, 0.3361, 0.9648], ["Ga", 0.1619, 0.9968, 0.6559], ["O", 0.3745, 0.3173, 0.901], ["O", 0.6489, 0.8152, 0.6311], ["Ga", 0.768, 0.358, 0.7717], ["Y", 0.6811, 0.8001, 0.8778], ["O", 0.5047, 0.02, 0.9638], ["O", 0.6862, 0.6173, 0.8567], ["O", 0.0503, 0.1552, 0.7865], ["O", 0.2307, 0.8137, 0.9111], ["O", 0.8228, 0.4274, 0.8091], ["O", 0.6518, 0.4385, 0.7641], ["Ga", 0.6716, 0.973, 0.6545], ["O", 0.9214, 0.3403, 0.7577], ["O", 0.3319, 0.6592, 0.9637], ["O", 0.6665, 0.8333, 0.9648], ["O", 0.3453, 0.1112, 0.7934], ["Y", 0.3383, 0.0441, 0.9333], ["O", 0.5015, 0.838, 0.676], ["Ga", 0.203, 0.6744, 0.9397], ["O", 0.1394, 0.626, 0.793], ["Y", 0.6073, 0.4329, 0.8849], ["Y", 0.9998, 0.41, 0.8859], ["O", 0.1971, 0.5427, 0.9116], ["O", 0.4709, 0.7566, 0.8521], ["O", 0.4898, 0.4962, 0.6305], ["Ga", 0.4892, 0.724, 0.8141], ["O", 0.7431, 0.2996, 0.8675], ["O", 0.3254, 0.1635, 0.631], ["O", 0.1731, 0.8339, 0.9636], ["Ga", 0.4995, 0.6527, 0.6552], ["O", 0.0495, 0.2181, 0.8887], ["Y", 0.9932, 0.8055, 0.9293], ["O", 0.0124, 0.4995, 0.6326], ["O", 0.0658, 0.3361, 0.6803], ["O", 0.5633, 0.6096, 0.9105], ["O", 0.5139, 0.5192, 0.9648], ["O", 0.1299, 0.127, 0.6794], ["O", 0.532, 0.6401, 0.741], ["O", 0.3798, 0.8935, 0.736], ["O", 0.3396, 0.1824, 0.9651], ["O", 0.762, 0.0981, 0.8182], ["Ga", 0.4757, 0.237, 0.7658], ["O", 0.1585, 0.3238, 0.9623], ["Ga", 0.7065, 0.8066, 0.7579], ["Y", 0.6598, 0.5462, 0.8139], ["O", 0.1835, 0.8517, 0.6321], ["Ga", 0.2014, 0.1775, 0.8866], ["Ga", 0.0275, 0.6882, 0.7024], ["O", 0.4426, 0.0421, 0.8586], ["Ga", 0.9445, 0.9744, 0.7058], ["O", 0.3307, 0.6699, 0.6321], ["Ga", 0.8477, 0.4594, 0.9413], ["Ga", 0.3784, 0.5006, 0.7655], ["Ga", 0.4836, 0.3271, 0.6473], ["Ga", 0.8023, 0.2753, 0.8322], ["O", 0.5067, 0.9879, 0.6323], ["O", 0.0118, 0.0082, 0.6315], ["O", 0.4159, 0.5318, 0.8036], ["Ga", 0.0046, 0.5902, 0.8213], ["O", 0.2034, 0.0053, 0.7431], ["O", 0.0729, 0.6728, 0.7398], ["Y", 0.3796, 0.7123, 0.7156], ["O", 0.0002, 0.8423, 0.6834], ["O", 0.6989, 0.0122, 0.8938], ["O", 0.6145, 0.1787, 0.7785], ["Y", 0.9172, 0.0819, 0.9295], ["Ga", 0.8155, 0.689, 0.6685], ["Ga", 0.6248, 0.0184, 0.7892], ["O", 0.8371, 0.6701, 0.6311], ["O", 0.8295, 0.562, 0.6957], ["Ga", 0.6732, 0.1674, 0.9445], ["O", 0.2115, 0.1466, 0.847], ["O", 0.8092, 0.137, 0.9654], ["Ga", 0.6717, 0.6911, 0.9441], ["O", 0.0303, 0.1397, 0.7306], ["O", 0.529, 0.3377, 0.8379], ["O", 0.3108, 0.9861, 0.6789], ["O", 0.5042, 0.2195, 0.7263], ["O", 0.3497, 0.3206, 0.7549], ["Ga", 0.0865, 0.5277, 0.7585], ["Y", 0.2465, 0.8668, 0.778], ["Ga", 0.3585, 0.0363, 0.7173], ["O", 0.0171, 0.5381, 0.9632], ["O", 0.9965, 0.345, 0.8391], ["O", 0.1578, 0.3218, 0.6318], ["Ga", 0.2435, 0.3321, 0.6822]]}, "definitions": "The barrier for holes is the channel's valence edge less the insulator's, and that for electrons is the insulator's conduction edge less the channel's. By our own rule, the glass's valence edge passes over one filled level for every 20 anions, which in oxides usually puts it 0.2 to 0.7 eV under the highest, and with nitrogen can put it further. Its conduction edge passes over up to as many empty levels that are spread over fewer than ten atoms.", "run_times": ["r²SCAN and HSE06 on the channel's crystal (8 atoms): 8 s on 16 vCPUs (Intel Xeon).", "melt, quench and vibrations of the glass with PET-MAD, 6 runs (115 atoms): 2,493 to 2,581 s each on 4 vCPUs (AMD EPYC).", "r²SCAN relaxation of the glass in the DFT code, 6 runs (115 atoms): 159 to 598 s each on 16 vCPUs (AMD EPYC, Intel Xeon).", "levels of the glass in the DFT code, once with HSE06 and twice with dielectric-dependent PBE0, 6 runs (115 atoms): 374 to 650 s each on 16 vCPUs (AMD EPYC).", "melt and quench of the insulator on the channel with PET-MAD, 10 runs (290 atoms): 979 to 1,820 s each on 16 vCPUs (AMD EPYC, Intel Xeon).", "r²SCAN relaxation of the stack in the DFT code, 10 runs (386 atoms): 219 to 975 s each on 16 vCPUs (Intel Xeon)."]}